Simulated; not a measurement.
{"formula": "K5AuP2", "space_group": "P6_3/mmc", "property": "point defect", "of": {"defect": "C on P's site"}, "method": {"name": "r²SCAN+rVV10 supercell at one k-point, searched from several starting structures in PBEsol, corrected for its size, and set against HSE06's band edges", "program": "VASP 6.6.1, with our DFT code for the band edges and the permittivity, and pydefect 0.10.1 for the correction", "known_error": "Twenty-four acceptors' levels were 0.26 eV from measured ones on average, and mostly too deep; formation energies were 0.5 eV off for Schottky and Frenkel pairs, nearly all in halides, and a like calculation of neutral oxygen vacancies was 0.8 eV off."}, "notes": ["Charges from +1 to −1 were calculated, in a supercell of 48 atoms whose images lie 9.7 Å apart. There, at one mean-value k-point, away from Γ, VASP relaxed eight defect structures with PBEsol, and then, with r²SCAN+rVV10, the best at each charge that the defect held. A relaxation stops, often at its first step in the second functional, once it is predicted to gain under 4 meV more in the first or 8 meV in the second, and that gain is counted. One that runs out of steps may have up to 50 meV left. The size correction (after Kumagai and Oba) uses a static permittivity of 7.5 to 19.8 by axis.", "Each charge's spin was chosen at a k-point that splits degenerate levels, and in PBEsol unless another came close there, so a higher one may be the true one. Only the nearest neighbours are listed, so longer bonds may be left out."], "caution": "The crystal's structure or ground state is in some doubt; see the notes after the results.", "structure": {"cell": {"a": 5.597, "c": 18.645}, "sites": [["K", "2c", "1/3", "2/3", 0.25], ["K", "4e", 0, 0, 0.1466], ["K", "4f", "1/3", "2/3", 0.049], ["Au", "2d", "1/3", "2/3", 0.75], ["P", "4f", "1/3", "2/3", 0.6221]], "relaxed_in": "r²SCAN+rVV10", "starting_structure": "a measured one from the Crystallography Open Database"}, "values": {"host_band_gap_eV": 1.23, "stable_charges": [1, 0], "transition_levels": [{"charges": "+1/0", "above_valence_band_eV": 0.6, "below_conduction_band_eV": 0.63}], "formation_energy_with_fermi_level_at_valence_band_top_eV": {"+1": 2.79, "0": 3.39, "-1": 4.73}, "formation_energy_with_fermi_level_in_mid_gap_eV": 3.39, "growth_for_these_energies": {"favours_the_defect": "most", "chemical_potentials_from_elements_at_0_K_eV": {"C": -0.05, "P": -1.6}, "in_equilibrium_with": ["elemental K", "solid K₂AuP from the Materials Project", "solid KC₈ from the Materials Project"]}, "unpaired_electrons": {"+1": 2, "0": 1}}, "ground_state": {"method": "r²SCAN+rVV10", "program": "our DFT code", "energy_above_hull_meV_per_atom": 0, "magnetic_order": "none"}, "notes_on_the_results": {"notes": ["Aligned by the mean electrostatic potential, HSE06's valence-band top lies 0.28 eV below r²SCAN+rVV10's, and its conduction-band bottom 0.13 eV above r²SCAN+rVV10's, whose gap is 0.82 eV with the supercell's settings. These values leave out spin–orbit coupling, which hardly changes the ground state's gap. Unless it is said below, a deep level stays put while those edges move, so its depth changes by that edge's shift.", "No negative state was found to be stable in the gap (though the crossing (0/−1) lies only 0.12 eV inside the conduction band).", "At a charge of 0, with one unpaired electron and 55% of the atoms' spin on one C, it has 1 Au at 1.99 Å and 4 K at 2.97 to 3.22 Å, where P had 1 Au at 2.38 Å and 4 K at 3.19 to 3.26 Å. At a charge of +1, with two unpaired electrons and 53% of the atoms' spin on one C, it has 1 Au at 1.98 Å and 4 K at 3.08 to 3.18 Å, where P had 1 Au at 2.38 Å and 4 K at 3.19 to 3.26 Å.", "The remaining notes are on the crystal's structure and ground state.", "At its size, the gap in r²SCAN+rVV10 is typically 20 to 40% too narrow, by our tests, and can be under half the real one."]}, "run_times": {"this_property": ["Our DFT code, r²SCAN single point, 2 runs (16 atoms): 14 s (32 k-points) and 22 s (98 k-points) on 4 vCPUs (AMD EPYC).", "Our DFT code, r²SCAN single point with band energies (16 atoms, 72 k-points, bands at 47 k-points): 10 s on 16 vCPUs (AMD EPYC).", "Our DFT code, r²SCAN single point with band energies (16 atoms, 72 k-points, bands at 8 k-points): 22 s on 4 vCPUs (AMD EPYC).", "Our DFT code, HSE06 single point with band energies (16 atoms, 50 k-points, bands at 1 k-point): 73 s on 32 vCPUs (AMD EPYC).", "Our DFT code, r²SCAN single point with band energies (16 atoms, 54 k-points, bands at 4 k-points): 12 s on 4 vCPUs (AMD EPYC).", "Our DFT code, r²SCAN DFPT Γ-point phonons, permittivity and Born charges with their ground state (16 atoms, 72 k-points, further k-points of its own for the field's response): 91 s on 16 vCPUs (AMD EPYC).", "Our DFT code, r²SCAN DFPT Γ-point phonons with their ground state (16 atoms, 243 k-points): 1.7 min on 16 vCPUs (AMD EPYC).", "pydefect, finite-size charge corrections, 13 runs: 2 to 3 s each on 4 vCPUs (AMD EPYC), summing to 32 s.", "Its runs, timed or not, include those on the perfect crystal, and any on an element, but not those behind its hull of competing phases."]}}